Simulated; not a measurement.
{"formula": "AgV2(PO4)(P2O7)", "space_group": "C2/c", "property": "band gap", "method": {"name": "HSE06, without phonons or spin–orbit coupling", "program": "dft", "known_error": "In our tests on seven magnetic oxides of Ti or V, HSE06's gap was 0.9 to 2.2 eV wider than the measured one."}, "notes": ["Excitations within a partly filled d shell can absorb light far below this gap.", "Coordinates of k are in the reciprocal axes of the conventional cell.", "The remaining notes are on the crystal's structure and ground state.", "r²SCAN+U can choose the wrong magnetic order, or give one to a crystal that really has none."], "structure": {"cell": {"a": 11.584, "b": 8.569, "c": 8.765, "beta": 114.35}, "sites": [["Ag", "4c", 0.25, 0.25, 0], ["V", "8f", 0.1249, 0.239, 0.5406], ["P", "4e", 0, 0.9581, 0.25], ["P", "8f", 0.1121, 0.438, 0.215], ["O", "4e", 0, 0.5154, 0.25], ["O", "8f", 0.0552, 0.331, 0.0648], ["O", "8f", 0.0702, 0.0551, 0.4064], ["O", "8f", 0.1004, 0.1477, 0.7283], ["O", "8f", 0.1878, 0.344, 0.3762], ["O", "8f", 0.1875, 0.4276, 0.6927]], "relaxed_in": "r²SCAN+U (U = 1 eV on V)", "starting_structure": "a calculated one from the Materials Project"}, "values": {"band_gap_eV": 2.89, "gap_type": "direct", "valence_top_at": "zone-boundary point k = (1, 0, 0)", "conduction_bottom_at": "zone-boundary point k = (1, 0, 0)", "least_direct_gap_eV": 2.89, "sizes_of_the_largest_moments_within_atomic_spheres_μB": {"V": 1.51}}, "ground_state": {"method": "r²SCAN+U", "program": "dft", "energy_above_hull_meV_per_atom": 7, "band_gap_eV": 1.35, "magnetic_order": "ferromagnetic"}, "notes_on_the_results": {"notes": ["Both edges belong to the majority spin.", "The remaining notes are on the crystal's structure and ground state.", "The crystal's relaxation began in space group C2 with 34 atoms in the primitive cell, and ended within 0.03 Å of the higher symmetry of space group C2/c."]}, "run_times": {"this_property": ["HSE06 single point with band energies (34 atoms, 18 k-points, bands at 4 k-points, spin-polarised): 2.9 min on 16 vCPUs (Intel Xeon)."]}}